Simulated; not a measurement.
{"formula": "La2ScPd4Sn3", "space_group": "P-4m2", "property": "electric field gradients and quadrupole couplings", "method": {"name": "r²SCAN", "program": "our DFT code", "known_error": "In our tests on 74 crystals, 83 quadrupole couplings of various elements lay typically 10% from the measured ones, and within 25% four times in five, though small ones can be far off."}, "notes": ["The gradients are for atoms at rest. Vzz is the tensor's principal value of largest size. A coupling is the size of eQVzz/h, for the isotope's tabulated quadrupole moment Q (Stone, IAEA, INDC(NDS)-0833, 2021). A site's number counts its element's sites in the structure's order.", "Spin–orbit coupling is left out, which can move the gradients at and beside Sn. In our tests it moved some heavy elements' by next to nothing, and Bi's in Bi₂Se₃ by over half."], "caution": "Some of these results are doubtful; see the notes after them.", "structure": {"cell": {"a": 4.577, "c": 10.872}, "sites": [["La", "2g", 0, 0.5, 0.2667], ["Sc", "1a", 0, 0, 0], ["Pd", "1c", 0.5, 0.5, 0.5], ["Pd", "1d", 0, 0, 0.5], ["Pd", "2g", 0, 0.5, 0.8665], ["Sn", "1b", 0.5, 0.5, 0], ["Sn", "2g", 0, 0.5, 0.6269]], "relaxed_in": "r²SCAN", "starting_structure": "a calculated one from the Alexandria database"}, "values": {"sites": {"La": {"Vzz_1e21_V_per_m2": 5.74, "asymmetry": 0.14, "isotope": "139La", "quadrupole_coupling_size_MHz": 28.6, "highest_NQR_line_MHz": 6.11}, "Sc": {"Vzz_1e21_V_per_m2": 4.14, "asymmetry": 0.0, "Vzz_axis": "along c", "isotope": "45Sc", "quadrupole_coupling_size_MHz": 22.0, "highest_NQR_line_MHz": 4.72}, "Pd1": {"Vzz_1e21_V_per_m2": 2.18, "asymmetry": 0.0, "isotope": "105Pd", "quadrupole_coupling_size_MHz": 34.8, "highest_NQR_line_MHz": 10.4}, "Pd2": {"Vzz_1e21_V_per_m2": 1.46, "asymmetry": 0.0, "isotope": "105Pd", "quadrupole_coupling_size_MHz": 23.4, "highest_NQR_line_MHz": 7.01}, "Pd3": {"Vzz_1e21_V_per_m2": 13.4, "asymmetry": 0.65, "isotope": "105Pd", "quadrupole_coupling_size_MHz": 213, "highest_NQR_line_MHz": 59.8}, "Sn1": {"Vzz_1e21_V_per_m2": 6.2, "asymmetry": 0.0}, "Sn2": {"Vzz_1e21_V_per_m2": 1.3, "asymmetry": 0.99}}}, "ground_state": {"method": "r²SCAN", "program": "our DFT code", "energy_above_hull_meV_per_atom": 55, "magnetic_order": "none"}, "notes_on_the_results": {"notes": ["The gradient at Pd1, Pd2 and Pd3 is what is left of large parts that cancel. In our repeats of gradients over 0.3 × 10²¹ V/m² that passed our other checks, our DFT code's and VASP's sizes differed by over a quarter at 3 of 36 sites of Pd and 12 of 55 of Pt.", "At La, Pd1, Pd2, Pd3, Sn1 and Sn2, a coarser mesh of k-points may change the gradient by up to a quarter, or by 0.04 × 10²¹ V/m² where it is small.", "Where the asymmetry is near 1, Vzz's sign and axis say little."]}, "run_times": {"this_property": ["Our DFT code, r²SCAN single point with electric field gradients (10 atoms, 1,690 k-points): 31 s on 16 vCPUs (AMD EPYC).", "Our DFT code, r²SCAN single point with electric field gradients (10 atoms, 784 k-points): 86 s on 4 vCPUs (Intel Xeon).", "Together these used 14 vCPU-minutes."]}}